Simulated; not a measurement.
{"formula": "Pd5PtAg4", "space_group": "P4/mmm", "property": "magnetic moments under pressure", "method": {"name": "r²SCAN, from cells of slightly less and more volume with the shape and atoms relaxed, at 0 K", "program": "dft", "known_error": "In our tests of r²SCAN on three strongly magnetic metals, the net moment's fall with pressure was within 12% of the measured one in two of them, but three times too small in YFe₂, and in 29 crystals whose d ln m/d ln V was 1 or more, another meta-GGA found no magnetic order in half, and typically differed by a factor of two in the rest."}, "notes": ["The values leave out spin–orbit coupling.", "The remaining notes are on the crystal's structure and ground state.", "The magnetic orders were compared without spin–orbit coupling, which is strong on Pt, and can change which is lowest."], "caution": "The crystal's structure or ground state is in some doubt; see the notes after the results.", "structure": {"cell": {"a": 2.806, "c": 20.079}, "sites": [["Pd", "1a", 0, 0, 0], ["Pd", "2g", 0, 0, 0.2017], ["Pd", "2g", 0, 0, 0.4041], ["Pt", "1d", 0.5, 0.5, 0.5], ["Ag", "2h", 0.5, 0.5, 0.1009], ["Ag", "2h", 0.5, 0.5, 0.3024]], "relaxed_in": "r²SCAN", "starting_structure": "a calculated one from the Alexandria database"}, "values": {"log_moment_slope_with_log_volume": 1.51, "hydrostatic_bulk_modulus_GPa": 152}, "ground_state": {"method": "r²SCAN", "program": "dft", "energy_above_hull_meV_per_atom": 22, "magnetic_order": "ferromagnetic", "kind_of_order_is_decided_in_this_method": false}, "notes_on_the_results": {"notes": ["With 2% less and more volume (steps of 0.02 in ln V), and the shape and atoms relaxed, in the same magnetic order, the pressure changes by +3.21 and −2.86 GPa, which is a bulk modulus of 152 GPa. Each 1% of volume changes a by 0.34% and c by 0.32%.", "The integral of the spin density's size, which is 0.11 μB per atom, changes by −3.25% when squeezed and by +2.80% when stretched, so d ln m/d ln V is 1.51. The net moment changes by −0.028 and +0.023 μB per formula unit.", "The remaining notes are on the crystal's structure and ground state.", "The magnetic order is undecided, since the lowest states are too close to rank with confidence. DFT often gives a metal weak moments that the real one lacks, so this one's may not be real.", "Spin–orbit coupling takes the ground state's largest spin moment from 0.37 to 0.21 μB."]}, "run_times": {"this_property": ["r²SCAN relaxation in a fixed cell, 5 runs (10 atoms, 676 k-points, spin-polarised): from 38 s to 58 s (both of those: 3 steps) on 16 vCPUs (Intel Xeon), summing to 3.9 min."]}}